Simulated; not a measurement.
{"formula": "Ba3Dy2P4S16", "space_group": "Pbcn", "property": "relaxed structure and ground state", "method": {"name": "vdW-DF2", "program": "VASP 6.6.1", "in_general": "The crystal is relaxed with density functional theory in VASP, a plane-wave PAW code, using vdW-DF2, a nonlocal van der Waals functional, with spin. DFT starts from a learned potential's guess (PET-MAD or PET-OMat) where that lies near the starting structure, and from the starting structure too where the guess goes far. A few collinear magnetic orders are tried wherever a moment survives, and the relaxation keeps the starting symmetry unless such an order lowers it. All this is at 0 K, for perfectly ordered crystals, without zero-point energy, spin–orbit coupling or a Hubbard U. VASP gives the energies, forces and stresses, and our own optimiser moves the atoms and the cell, with the stress corrected for the finite cutoff.", "caveats": ["Holding 4f in the core can leave false steps in formation energy against La and Lu, which keep it in the valence. We haven't measured them in vdW-DF2. A frozen 4f shell overstates the lanthanides' contraction. In our r²SCAN tests against measured cells, insulators' volumes were typically 2% too large with Pr or Nd and 1 to 2% too small with Dy to Tm, against 0.5% too large with Y, La or Lu.", "Our PAW files hold the 4f electrons of Dy in the core, as those of a trivalent ion, so its 4f moments and levels are left out unless a method treats that shell by name."]}, "notes": ["Dy is calculated as trivalent, with its 4f electrons held in the core, so their moment and levels are left out.", "Holding 4f in the core can leave false steps in formation energy against La and Lu, which keep it in the valence. We haven't measured them in vdW-DF2. A frozen 4f shell overstates the lanthanides' contraction. In our r²SCAN tests against measured cells, insulators' volumes were typically 2% too large with Pr or Nd and 1 to 2% too small with Dy to Tm, against 0.5% too large with Y, La or Lu."], "structure": {"cell": {"a": 19.723, "b": 10.552, "c": 12.989}, "sites": [["Ba", "4c", 0, 0.1181, 0.25], ["Ba", "8d", 0.2266, 0.2122, 0.6097], ["Dy", "8d", 0.0739, 0.3705, 0.888], ["P", "8d", 0.103, 0.4935, 0.1411], ["P", "8d", 0.1309, 0.0604, 0.9517], ["S", "8d", 0.0169, 0.3867, 0.0994], ["S", "8d", 0.0325, 0.1186, 0.9144], ["S", "8d", 0.0691, 0.3219, 0.6704], ["S", "8d", 0.1468, 0.068, 0.1129], ["S", "8d", 0.1493, 0.1179, 0.3945], ["S", "8d", 0.1518, 0.4327, 0.2705], ["S", "8d", 0.1676, 0.497, 0.516], ["S", "8d", 0.1917, 0.2067, 0.8864]], "relaxed_in": "vdW-DF2", "starting_structure": "a measured one from the Crystallography Open Database", "before_relaxation": {"space_group": "Pbcn", "cell": {"a": 19.112, "b": 10.265, "c": 12.602}, "sites": [["Ba", "4c", 0, 0.1194, 0.25], ["Ba", "8d", 0.2277, 0.2107, 0.6114], ["Dy", "8d", 0.0734, 0.3718, 0.887], ["P", "8d", 0.1025, 0.495, 0.1398], ["P", "8d", 0.1312, 0.0615, 0.9513], ["S", "8d", 0.0157, 0.3867, 0.0996], ["S", "8d", 0.0315, 0.1185, 0.9146], ["S", "8d", 0.0692, 0.3189, 0.6683], ["S", "8d", 0.1469, 0.0691, 0.1131], ["S", "8d", 0.1502, 0.1175, 0.3944], ["S", "8d", 0.1525, 0.433, 0.2695], ["S", "8d", 0.1681, 0.4938, 0.514], ["S", "8d", 0.1925, 0.207, 0.8854]]}}, "values": {"volume_Å3_per_atom": 27.03, "density_g_per_cm3": 3.38, "formation_energy_eV_per_atom": -1.269, "band_gap_eV": 2.2, "least_direct_gap_eV": 2.2, "magnetic_order_without_4f_moments": "none"}, "measured": ["The calculation began from the structure of COD 4000670 (Klawitter et al., Chemistry of Materials, 2005, doi:10.1021/cm051860n)."], "notes_on_the_results": {"notes": ["Relaxed Ba₃Dy₂P₄S₁₆: space group Pbcn, 100 atoms in the primitive cell, 27.03 Å³ per atom, 3.38 g/cm³", "Neighbours: Ba1 has 8 S at 3.35 to 3.49 Å [distorted BaS₈ cube]. Ba2 has 9 S at 3.31 to 3.66 Å. Dy has 8 S at 2.80 to 3.13 Å. P1 and P2 have 4 S at 2.04 to 2.13 Å. S1 and S3 have 1 P at 2.09 to 2.11 Å, 2 Dy at 2.87 to 3.13 Å and 1 Ba at 3.41 to 3.46 Å. S2 and S6 have 1 P at 2.04 to 2.09 Å, 1 Dy at 2.80 to 3.00 Å and 1 Ba at 3.35 to 3.53 Å. S4 has 1 P at 2.12 Å and 3 Ba (1 at 3.35, 1 at 3.41 and 1 at 3.44 Å). S5 has 1 P at 2.05 Å and 2 Ba at 3.34 and 3.49 Å. S7 and S8 have 1 P at 2.07 to 2.13 Å, 1 Dy at 2.85 to 2.90 Å and 2 Ba at 3.31 to 3.66 Å. The shortest Ba–P distance is 3.97 Å.", "Formation energy: −1.269 eV per atom, from bcc Ba (space group Im-3m), hcp Dy (space group P6_3/mmc), black P (space group Cmce; measured enthalpies usually start from red P or else from white P, which lies higher) and orthorhombic S₈ (space group Fddd).", "Magnetism: no moments survive from a start with parallel spins. Dy's 4f moment is left out, since its 4f electrons are held in the core.", "Band gap (vdW-DF2): 2.20 eV, direct, at a point near k = (0, 0, 0.17). The conduction bands are as low at a point near k = (0.06, 0.32, 0.21), to within 0.01 eV. Here k is in the reciprocal axes of the conventional cell."]}, "run_times": {"this_calculation": ["The learned potential PET-OMat, first guess at the structure, which DFT may not use (100 atoms): 16 s on 4 vCPUs (AMD EPYC).", "VASP, vdW-DF2 single point, 2 runs (100 atoms): 25 min (4 k-points, spin-polarised, light settings) and 39 min (8 k-points) on 32 vCPUs (AMD EPYC).", "The learned potential PET-OMat, finite-difference Hessian to precondition DFT's relaxation (100 atoms): 29 s on 4 vCPUs (AMD EPYC).", "VASP, vdW-DF2 relaxation (100 atoms, 4 k-points, 5 steps): 91 min on 32 vCPUs (AMD EPYC).", "VASP, vdW-DF2 single point with band energies (100 atoms, 4 k-points, bands at 65 k-points): 2.4 h on 32 vCPUs (Intel Xeon).", "Together these used 161 vCPU-hours."]}}